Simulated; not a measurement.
{"material": "P-62m Pd₂Si(10-10) on Fm-3m TaC(100)", "family": "joints between two conductors", "design": {"substrate": "TaC", "film": "Pd2Si", "fit": 1}, "method": "One abrupt interface between two stoichiometric slabs in vacuum, at 0 K, with the film strained to the substrate. Indices are on the axes of each space group's standard setting. Each crystal was relaxed beforehand in r²SCAN+rVV10 in VASP. The learned potential PET-MAD ranked its faces and endings, and with D3 chose the arrangement, and but for magnetic metals and some other magnets set the film's thinning and inner displacements and each slab's far face, which DFT holds as they are. r²SCAN+rVV10 in our DFT code (PAW, 480 eV, dipole correction) relaxed up to 6 Å on each side of the interface, and the same atoms of each slab alone, for up to three pairs of endings. The values are those of the pair whose joined cell has the lowest energy in that DFT, once their unlike far faces are allowed for. The joined cells have the same atoms, and what one far face costs more than another is taken from single points of the same method, on slabs as wide as one repeat of the ending, which have those far faces, as the potential relaxed them, under the same top.", "check_against_measurements": {"summary": "The works were compared with published values for 30 pairs. The 6 pairs of solid elements, whose values rest on estimated surface energies, were 0.27 J/m² off (root mean square), but the 24 of a metal on a carbide, nitride or boride, mostly measured as liquid drops and then raised by 28% (the median by which the solid metals' calculated surface energies exceed their liquids' measured surface tensions), were 1.3 J/m² too high on average, and their differences hardly beat predicting none (1.15 against 1.26 J/m²). The work functions of 41 faces, nearly all of elements, were 0.31 eV off, and 0.11 eV too low on average. Works between other compounds, and the distance, are unchecked. About a fifth of the library was added after this comparison: most of its magnets, ordered alloys and semimetals, every crystal of over 24 atoms, and those with Pr, Nd or a noble gas.", "properties": {"work of separation": {"bar": "missed, with an error in a change of 1.18 J/m², against a bar of 0.45 and 1.44 for predicting no change", "least_change_taken_as_resolved": "1.45 J/m²"}, "contact potential": {"bar": "missed, with an error in a change of 0.41 eV, against a bar of 0.30 and 0.82 for predicting no change", "least_change_taken_as_resolved": "0.45 eV"}}}, "warnings": ["Nothing tests how far the two crystals would react in time, or whether this interface could be grown. Other faces, endings or oxygen contents can give very different values."], "caution": "Some of these results are doubtful; see the notes after them.", "substrate": {"formula": "TaC", "space_group": "Fm-3m", "lattice_lengths_A": [4.455, 4.455, 4.455], "face": "(100)", "cells_in_the_ending": 1, "outer_planes_before_relaxing": "TaC, TaC at 2.2 Å", "on_the_relaxed_bare_face": "each element's outermost atom lies at a depth of 0.0 Å for C and 0.2 Å for Ta", "bare_work_function_eV": 3.61}, "film": {"formula": "Pd2Si", "space_group": "P-62m", "lattice_lengths_A": [6.466, 6.466, 3.492], "face": "(10-10)", "cells_in_the_ending": 1, "outer_planes_before_relaxing": "Pd₂Si, Pd at 1.5 Å, Si at 1.9 Å, Pd at 2.2 Å", "on_the_relaxed_bare_face": "each element's outermost atom lies at a depth of 0.0 Å for Pd and 0.1 Å for Si", "note": "The lattice lengths are the unstrained crystal's, and the bare levels the strained film's.", "bare_work_function_eV": 4.68}, "fit": "4 cells of Pd₂Si(10-10) on 9 of TaC(100), with [0001] along [01-3], in 89.3 Å² and 216 atoms; the film is strained by +2.6% and −3.6% in the plane and +1.0% along its normal", "values": {"work_of_separation_J_per_m2": 2.14, "shortest_distance_across_A": 2.0, "contact_potential_eV": 1.07}, "standard_errors": {"work_of_separation_J_per_m2": 0.01, "contact_potential_eV": 0.04, "shortest_distance_across_A": 0.01}, "definitions": {"work_of_separation_J_per_m2": "The energy to part the interface into two relaxed slabs, with the film still strained.", "shortest_distance_across_A": "The shortest distance between an atom of the substrate and one of the film.", "contact_potential_eV": "The film's work function less the substrate's, on the bare faces that join.", "standard_errors": "Rough allowances for tied endings, a field in a slab, charge in r²SCAN's bands or a semimetal's gap on the k-mesh. They aren't statistical, and leave out the method's own error."}, "search": ["the learned potential PET-MAD, with D3's dispersion, relaxed 30 placings of 3 pairs of endings, and has a work of separation of 2.37 J/m² for this one", "TaC ends, before relaxing and in one cell of its face, in TaC, TaC at 2.2 Å", "Pd₂Si ends, before relaxing and in one cell of its face, in Pd₂Si, Pd at 1.5 Å, Si at 1.9 Å, Pd at 2.2 Å"], "other_endings": null, "bonding": "shortest distance across 2.00 Å (Si–C, the film's atom first); contacts within 1.17 times their covalent radii and 0.7 Å of both atoms' shortest: Si–C 2.2 per nm² at 2.00–2.03 Å, Pd–C 6.7 per nm² at 2.12–2.47 Å, Si–Ta 2.2 per nm² at 2.72 Å, Pd–Ta 7.8 per nm² at 2.77–3.03 Å", "structure": {"cell_A": [[3.15, 6.301, 0.0], [-12.602, 3.15, 0.0], [0.0, 0.0, 43.2]], "symbols": "Ta C Ta C Ta C Ta C Ta C Ta C Ta C Ta C Ta C Ta C Ta C Ta C Ta C Ta C Ta C Ta C Ta C Ta C Ta C Ta C Ta C Ta C Ta C Ta C Ta C Ta C Ta C Ta C Ta C Ta C Ta C Ta C Ta C Ta C Ta C Ta C Ta C Ta C Ta C Ta C Ta C Ta C Ta C Ta C Ta C Ta C Ta C Ta C Ta C Ta C Ta C Ta C Ta C Ta C Pd Si Pd Pd Si Pd Pd Pd Si Pd Si Pd Pd Si Pd Pd Pd Si Pd Si Pd Pd Si Pd Pd Pd Si Pd Si Pd Pd Si Pd Pd Pd Si Pd Si Pd Pd Si Pd Pd Pd Si Pd Si Pd Pd Si Pd Pd Pd Si Pd Si Pd Pd Si Pd Pd Pd Si Pd Si Pd Pd Si Pd Pd Pd Si Pd Si Pd Pd Si Pd Pd Pd Si Pd Si Pd Pd Si Pd Pd Pd Si Pd Si Pd Pd Si Pd Pd Pd Si Pd Si Pd Pd Si Pd Pd Pd Si", "substrate_atoms": 108, "positions_from_the_learned_potential_A": [[-7.87, 4.73, 7.45], [-9.45, 6.3, 7.23], [-9.45, 3.15, 9.59], [-7.88, 4.73, 9.51], [-7.88, 4.73, 11.76], [-6.3, 3.15, 11.76], [-9.45, 3.15, 14.02], [-7.87, 4.73, 13.97], [-7.89, 4.71, 16.16], [-9.45, 3.14, 16.27], [-9.43, 3.13, 18.39], [-7.86, 4.73, 18.42], [-7.87, 7.88, 7.45], [-12.6, 3.15, 7.23], [-9.45, 6.3, 9.59], [-7.88, 7.88, 9.51], [-7.88, 7.88, 11.76], [-6.3, 6.3, 11.76], [-9.45, 6.29, 13.98], [-7.88, 7.87, 14.0], [-7.88, 7.89, 16.25], [-9.44, 6.3, 16.21], [-9.44, 6.29, 18.34], [-7.89, 7.89, 18.57], [-4.72, 4.73, 7.45], [-6.3, 6.3, 7.23], [-6.3, 3.15, 9.59], [-4.72, 4.73, 9.51], [-4.73, 4.73, 11.76], [-3.15, 3.15, 11.76], [-6.3, 3.14, 13.99], [-4.73, 4.72, 13.96], [-4.7, 4.74, 16.14], [-6.29, 3.15, 16.2], [-6.31, 3.16, 18.31], [-4.74, 4.75, 18.39], [-4.72, 7.88, 7.45], [-9.45, 3.15, 7.23], [-6.3, 6.3, 9.59], [-4.72, 7.88, 9.51], [-4.73, 7.88, 11.76], [-3.15, 6.3, 11.76], [-6.3, 6.31, 14.0], [-4.73, 7.88, 13.97], [-4.72, 7.87, 16.17], [-6.31, 6.3, 16.24], [-6.29, 6.31, 18.36], [-4.71, 7.86, 18.56], [-1.57, 4.73, 7.45], [-3.15, 6.3, 7.23], [-3.15, 3.15, 9.59], [-1.57, 4.73, 9.51], [-1.58, 4.73, 11.76], [-0.0, 3.15, 11.76], [-3.15, 3.15, 14.0], [-1.57, 4.72, 13.97], [-1.6, 4.71, 16.18], [-3.16, 3.15, 16.25], [-3.08, 3.19, 18.39], [-1.55, 4.73, 18.58], [-4.72, 1.58, 7.45], [-6.3, 3.15, 7.23], [-3.15, 6.3, 9.59], [-4.72, 1.58, 9.51], [-4.73, 1.58, 11.76], [-0.0, 6.3, 11.76], [-3.15, 6.3, 13.98], [-4.72, 1.57, 13.98], [-4.72, 1.58, 16.22], [-3.14, 6.31, 16.2], [-3.16, 6.3, 18.32], [-4.69, 1.58, 18.47], [-11.02, 4.73, 7.45], [0.0, 3.15, 7.23], [-12.6, 3.15, 9.59], [-11.03, 4.73, 9.51], [-11.03, 4.73, 11.76], [-9.45, 3.15, 11.76], [-12.59, 3.15, 13.99], [-11.02, 4.72, 13.98], [-11.01, 4.73, 16.18], [-0.01, 0.0, 16.2], [-0.05, 0.03, 18.3], [-11.03, 4.73, 18.53], [1.58, 4.73, 7.45], [0.0, 6.3, 7.23], [0.0, 3.15, 9.59], [1.58, 4.73, 9.51], [1.58, 4.73, 11.76], [-9.45, 6.3, 11.76], [0.01, 3.14, 14.0], [1.58, 4.73, 13.95], [1.59, 4.7, 16.13], [-0.0, 3.14, 16.22], [0.0, 3.15, 18.32], [1.57, 4.72, 18.41], [-1.57, 1.58, 7.45], [-3.15, 3.15, 7.23], [0.0, 6.3, 9.59], [-1.57, 1.58, 9.51], [-1.58, 1.58, 11.76], [-0.0, 0.0, 11.76], [-0.0, 6.3, 13.99], [-1.58, 1.58, 13.97], [-1.58, 1.58, 16.16], [-0.0, 6.29, 16.2], [-0.03, 6.24, 18.3], [-1.59, 1.56, 18.49], [-5.91, 5.13, 35.97], [-9.37, 7.11, 35.58], [-7.1, 7.93, 35.4], [-4.06, 6.09, 34.12], [-6.56, 5.34, 33.79], [-8.49, 6.65, 33.35], [-6.28, 7.38, 31.86], [-5.18, 4.73, 31.91], [-8.44, 8.64, 31.89], [-8.52, 6.66, 30.41], [-6.5, 5.46, 30.02], [-4.08, 6.14, 29.7], [-6.83, 7.71, 28.46], [-3.74, 3.88, 28.14], [-5.76, 5.08, 27.75], [-3.53, 5.8, 26.25], [-7.94, 6.3, 26.25], [-5.69, 7.06, 26.25], [-5.78, 5.06, 24.76], [-9.28, 7.07, 24.44], [-6.81, 7.74, 24.08], [-4.02, 6.07, 22.88], [-6.51, 5.23, 22.5], [-8.54, 6.65, 22.23], [-6.18, 7.13, 21.13], [-5.06, 4.53, 20.51], [-8.2, 8.35, 20.48], [-0.4, 1.98, 35.97], [-3.86, 3.96, 35.58], [-1.58, 4.78, 35.4], [1.45, 2.94, 34.12], [-1.04, 2.19, 33.79], [-2.98, 3.5, 33.35], [-0.76, 4.23, 31.86], [0.33, 1.58, 31.91], [-2.93, 5.49, 31.89], [-3.01, 3.51, 30.41], [-0.99, 2.3, 30.02], [1.44, 2.99, 29.7], [-1.32, 4.56, 28.46], [-10.83, 3.88, 28.14], [-0.25, 1.93, 27.75], [-10.62, 5.8, 26.25], [-2.43, 3.15, 26.25], [-0.17, 3.91, 26.25], [-0.24, 1.92, 24.76], [-3.74, 3.86, 24.36], [-1.35, 4.56, 24.0], [1.39, 3.04, 22.83], [-0.97, 2.27, 22.5], [-3.06, 3.37, 22.05], [-0.73, 4.23, 20.87], [0.42, 1.48, 20.64], [-2.86, 5.48, 20.85], [-7.49, 1.98, 35.97], [-10.95, 3.96, 35.58], [-8.67, 4.78, 35.4], [-5.63, 2.94, 34.12], [-8.13, 2.19, 33.79], [-10.07, 3.5, 33.35], [-7.85, 4.23, 31.86], [-3.6, 7.88, 31.91], [-10.02, 5.49, 31.89], [-10.1, 3.51, 30.41], [-8.08, 2.3, 30.02], [-5.65, 2.99, 29.7], [-8.4, 4.56, 28.46], [-2.17, 7.03, 28.14], [-7.34, 1.93, 27.75], [-5.11, 2.65, 26.25], [-9.51, 3.15, 26.25], [-7.26, 3.91, 26.25], [-7.33, 1.92, 24.79], [-10.84, 3.84, 24.35], [-8.46, 4.54, 24.06], [-5.62, 2.93, 22.86], [-8.02, 2.4, 22.58], [-10.06, 3.43, 22.01], [-7.85, 4.46, 20.57], [-3.7, 7.94, 20.63], [-10.02, 5.5, 20.82], [1.17, 5.13, 35.97], [-2.28, 7.11, 35.58], [-3.16, 1.63, 35.4], [3.03, 6.09, 34.12], [0.53, 5.34, 33.79], [-1.4, 6.65, 33.35], [-2.34, 1.08, 31.86], [1.91, 4.73, 31.91], [-4.51, 2.34, 31.89], [-1.43, 6.66, 30.41], [0.59, 5.46, 30.02], [3.01, 6.14, 29.7], [-2.89, 1.41, 28.46], [-9.26, 7.03, 28.14], [1.32, 5.08, 27.75], [-9.05, 8.95, 26.25], [-0.85, 6.3, 26.25], [-1.75, 0.76, 26.25], [1.29, 5.1, 24.75], [-2.16, 7.03, 24.4], [-2.89, 1.43, 24.1], [-9.53, 9.25, 22.84], [0.69, 5.54, 22.45], [-1.35, 6.72, 22.14], [-2.26, 1.11, 20.63], [1.99, 4.75, 20.52], [-4.53, 2.05, 20.38]], "relaxed_positions_A": [[-7.87, 4.73, 7.45], [-9.45, 6.3, 7.23], [-9.45, 3.15, 9.59], [-7.88, 4.73, 9.51], [-7.88, 4.73, 11.76], [-6.3, 3.15, 11.76], [-9.45, 3.15, 14.02], [-7.88, 4.73, 13.97], [-7.87, 4.73, 16.18], [-9.45, 3.15, 16.24], [-9.39, 3.13, 18.36], [-7.86, 4.72, 18.39], [-7.87, 7.88, 7.45], [-12.6, 3.15, 7.23], [-9.45, 6.3, 9.59], [-7.88, 7.88, 9.51], [-7.88, 7.88, 11.76], [-6.3, 6.3, 11.76], [-9.46, 6.31, 14.0], [-7.88, 7.87, 13.99], [-7.89, 7.89, 16.22], [-9.45, 6.29, 16.21], [-9.45, 6.29, 18.34], [-7.88, 7.89, 18.58], [-4.72, 4.73, 7.45], [-6.3, 6.3, 7.23], [-6.3, 3.15, 9.59], [-4.72, 4.73, 9.51], [-4.73, 4.73, 11.76], [-3.15, 3.15, 11.76], [-6.3, 3.15, 13.99], [-4.72, 4.72, 13.96], [-4.73, 4.74, 16.16], [-6.3, 3.15, 16.21], [-6.29, 3.16, 18.33], [-4.74, 4.74, 18.4], [-4.72, 7.88, 7.45], [-9.45, 3.15, 7.23], [-6.3, 6.3, 9.59], [-4.72, 7.88, 9.51], [-4.73, 7.88, 11.76], [-3.15, 6.3, 11.76], [-6.29, 6.29, 14.0], [-4.73, 7.88, 13.98], [-4.72, 7.87, 16.19], [-6.31, 6.31, 16.24], [-6.29, 6.3, 18.37], [-4.71, 7.87, 18.54], [-1.57, 4.73, 7.45], [-3.15, 6.3, 7.23], [-3.15, 3.15, 9.59], [-1.57, 4.73, 9.51], [-1.58, 4.73, 11.76], [0.0, 3.15, 11.76], [-3.15, 3.15, 14.0], [-1.57, 4.73, 13.97], [-1.59, 4.73, 16.18], [-3.15, 3.14, 16.22], [-3.09, 3.18, 18.34], [-1.56, 4.72, 18.54], [-4.72, 1.58, 7.45], [-6.3, 3.15, 7.23], [-3.15, 6.3, 9.59], [-4.72, 1.58, 9.51], [-4.73, 1.58, 11.76], [0.0, 6.3, 11.76], [-3.16, 6.3, 13.99], [-4.72, 1.57, 13.98], [-4.73, 1.58, 16.22], [-3.15, 6.3, 16.2], [-3.19, 6.27, 18.34], [-4.69, 1.57, 18.48], [-11.02, 4.73, 7.45], [0.0, 3.15, 7.23], [-12.6, 3.15, 9.59], [-11.03, 4.73, 9.51], [-11.03, 4.73, 11.76], [-9.45, 3.15, 11.76], [-12.61, 3.16, 14.0], [-11.02, 4.72, 13.98], [-11.02, 4.73, 16.2], [0.0, 0.0, 16.21], [-0.03, 0.02, 18.34], [-11.03, 4.74, 18.51], [1.58, 4.73, 7.45], [0.0, 6.3, 7.23], [0.0, 3.15, 9.59], [1.58, 4.73, 9.51], [1.58, 4.73, 11.76], [-9.45, 6.3, 11.76], [0.01, 3.15, 14.0], [1.58, 4.72, 13.97], [1.56, 4.71, 16.17], [-0.0, 3.15, 16.23], [-0.03, 3.17, 18.35], [1.57, 4.72, 18.43], [-1.57, 1.58, 7.45], [-3.15, 3.15, 7.23], [0.0, 6.3, 9.59], [-1.57, 1.58, 9.51], [-1.58, 1.58, 11.76], [0.0, 0.0, 11.76], [0.0, 6.29, 14.01], [-1.58, 1.58, 13.97], [-1.56, 1.57, 16.18], [-0.0, 6.3, 16.21], [-0.03, 6.24, 18.32], [-1.59, 1.57, 18.45], [-5.92, 5.13, 36.08], [-9.38, 7.11, 35.69], [-7.1, 7.93, 35.51], [-4.07, 6.09, 34.22], [-6.57, 5.34, 33.89], [-8.5, 6.65, 33.46], [-6.28, 7.38, 31.96], [-5.19, 4.73, 32.02], [-8.45, 8.64, 31.99], [-8.53, 6.66, 30.51], [-6.51, 5.46, 30.13], [-4.08, 6.14, 29.8], [-6.84, 7.71, 28.57], [-3.75, 3.88, 28.25], [-5.77, 5.08, 27.86], [-3.54, 5.8, 26.36], [-7.95, 6.31, 26.36], [-5.7, 7.06, 26.36], [-5.78, 5.08, 24.83], [-9.29, 7.04, 24.53], [-6.88, 7.82, 24.19], [-3.97, 6.02, 22.93], [-6.5, 5.16, 22.54], [-8.51, 6.6, 22.32], [-6.14, 7.11, 21.24], [-5.05, 4.53, 20.56], [-8.13, 8.34, 20.54], [-0.41, 1.98, 36.08], [-3.87, 3.96, 35.69], [-1.59, 4.78, 35.51], [1.45, 2.94, 34.22], [-1.05, 2.19, 33.89], [-2.99, 3.5, 33.46], [-0.77, 4.23, 31.96], [0.33, 1.58, 32.02], [-2.94, 5.49, 31.99], [-3.02, 3.51, 30.51], [-1.0, 2.31, 30.13], [1.43, 2.99, 29.8], [-1.32, 4.56, 28.57], [-10.84, 3.88, 28.25], [-0.26, 1.93, 27.86], [-10.63, 5.8, 26.36], [-2.43, 3.16, 26.36], [-0.18, 3.91, 26.36], [-0.25, 1.92, 24.84], [-3.74, 3.86, 24.45], [-1.4, 4.58, 24.12], [1.42, 3.02, 22.91], [-0.97, 2.21, 22.57], [-3.04, 3.35, 22.09], [-0.61, 4.2, 21.15], [0.43, 1.46, 20.7], [-2.77, 5.42, 20.89], [-7.5, 1.98, 36.08], [-10.96, 3.96, 35.69], [-8.68, 4.78, 35.51], [-5.64, 2.94, 34.22], [-8.14, 2.19, 33.89], [-10.07, 3.5, 33.46], [-7.86, 4.23, 31.96], [-3.61, 7.88, 32.02], [-10.03, 5.49, 31.99], [-10.11, 3.51, 30.51], [-8.08, 2.31, 30.13], [-5.66, 2.99, 29.8], [-8.41, 4.56, 28.57], [-2.18, 7.03, 28.25], [-7.35, 1.93, 27.86], [-5.12, 2.65, 26.36], [-9.52, 3.16, 26.36], [-7.27, 3.91, 26.36], [-7.34, 1.88, 24.88], [-10.81, 3.9, 24.43], [-8.42, 4.49, 24.15], [-5.61, 2.91, 22.93], [-8.0, 2.34, 22.67], [-9.99, 3.44, 22.04], [-7.88, 4.58, 20.51], [-3.66, 7.96, 20.69], [-10.05, 5.55, 20.89], [1.17, 5.13, 36.08], [-2.29, 7.11, 35.69], [-3.17, 1.63, 35.51], [3.02, 6.09, 34.22], [0.52, 5.34, 33.89], [-1.41, 6.65, 33.46], [-2.35, 1.08, 31.96], [1.9, 4.73, 32.02], [-4.51, 2.34, 31.99], [-1.44, 6.66, 30.51], [0.58, 5.46, 30.13], [3.0, 6.14, 29.8], [-2.9, 1.41, 28.57], [-9.26, 7.03, 28.25], [1.32, 5.08, 27.86], [-9.05, 8.95, 26.36], [-0.86, 6.31, 26.36], [-1.76, 0.76, 26.36], [1.29, 5.1, 24.83], [-2.16, 7.01, 24.48], [-2.93, 1.46, 24.2], [-9.44, 9.2, 22.95], [0.77, 5.62, 22.54], [-1.33, 6.73, 22.18], [-2.27, 1.09, 20.67], [2.07, 4.78, 20.58], [-4.51, 2.05, 20.41]], "largest_force_eV_per_A": 0.048}, "notes_on_the_results": {"warnings": ["The comparison with measurements ranked the pairs of endings by their works of separation less the learned potential's costs of cutting their faces, and wasn't repeated with this ranking.", "Another pair of endings ties with the first in this ranking, so its values could have come first."], "why_null": "Values of other_endings that aren't known to be sound are left out."}, "run_times": ["structure search with the learned potential PET-MAD and D3 (216 atoms): 326 s on 16 vCPUs (AMD EPYC).", "r²SCAN+rVV10 relaxation of a slab in our DFT code, 7 runs (108 to 216 atoms): 107 to 2,386 s each on 16 vCPUs (AMD EPYC).", "r²SCAN+rVV10 single point of a slab in our DFT code, 3 runs (216 atoms): 521 to 933 s each on 60 vCPUs (AMD EPYC, Intel Xeon).", "r²SCAN+rVV10 single point of a slab in our DFT code, 4 runs (108 atoms): 210 to 236 s each on 16 vCPUs (AMD EPYC).", "r²SCAN+rVV10 single points of two or three slabs that differ in their far faces, for the ranking, in our DFT code, 2 runs (27 to 36 atoms): 175 to 212 s each on 16 vCPUs (Intel Xeon)."]}